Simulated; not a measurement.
{"material": "amorphous Si₈₅Sr₁₅ oxynitride with 62% N", "family": "silicate glasses and oxynitrides", "design": {"base": "Si", "second": "Sr", "second_percent": 15, "third": null, "third_percent": 0, "fourth": null, "fourth_percent": 0, "nitrogen": 62}, "nominal_atomic_percent": {"N": 36.3, "O": 22.25, "Si": 35.24, "Sr": 6.22}, "method": "One cell of this glass, which learned potentials quenched from the melt and DFT then relaxed. One cell's values scatter about the glass's. Springs kept the hot anions from pairing. So fast a quench leaves more disorder than a real glass has, and the composition may really crystallise or unmix. VASP then calculated the cells in r²SCAN+rVV10 at one k-point, without spin. A cell counts as relaxed if no force is over 0.15 eV/Å. A learned potential proposes how the ions follow a strain or a field, and directions in which it slides are pinned. That can leave one cell's modulus a fifth too high. The moduli are Voigt's averages, an upper bound. Neighbours are counted within 1.32 times the cation's usual distance to its three nearest anions, and their means are over the cations. The mean bond length averages each kind of bond's median. The formation energy is from the elements' crystals and molecules, whose runs had their own cutoff and k-meshes, with no correction. The electrons' responses are plain r²SCAN's. The spectrum is of independent electrons on a finer mesh, with the empty bands raised by HSE06's shift. Tauc's line is fitted where α is 30,000 to 200,000 per cm, and no gap is given where it ends well below the cells' lowest transitions. The index is at 633 nm, from ε∞ in a finite field, with that spectrum's dispersion.", "check_against_measurements": {"summary": "Against measurements on dense films and bulk glasses of oxides and oxynitrides, this method's mean error, and its root-mean-square error in a change, were: density 1% low and 5% (45 cases); Young's modulus 18% low and 21% (29 cases); index 1% high and 3% (34 cases); dielectric constant κ 3% low and 37% (76 cases); Tauc gap 13% low and 23% (31 cases, and 1 with no value). Over amorphous materials of all sorts, they were 1% high and 2% for 50 bond lengths, and 1% high and 13% for 53 coordination numbers. No formation energy or thermal conductivity was compared.", "properties": {"density": {"bar": "met", "least_change_taken_as_resolved": "12%"}, "Young's modulus": {"bar": "missed, with an error in a change of 21% (23% among films), against a bar of 11% and 64% for predicting no change", "least_change_taken_as_resolved": "26%"}, "refractive index": {"bar": "missed, with an error in a change of 4.1% among films, against a bar of 3.5% and 19% for predicting no change", "least_change_taken_as_resolved": "7%"}, "dielectric constant κ": {"bar": "missed, with an error in a change of 37% (45% among films), against a bar of 15% and 90% for predicting no change", "least_change_taken_as_resolved": "45%"}, "Tauc gap": {"bar": "missed, with an error in a change of 23%, against a bar of 9% and 39% for predicting no change", "least_change_taken_as_resolved": "26%"}, "mean bond length": {"bar": "missed, with an error in a change of 2.7% among films, against a bar of 2% and 22% for predicting no change", "least_change_taken_as_resolved": "4%"}, "mean coordination number": {"bar": "missed, with an error in a change of 13% (15% among films), against a bar of 10% and 69% for predicting no change", "least_change_taken_as_resolved": "17%"}}}, "atoms_in_the_cell": {"N": 36, "O": 22, "Si": 35, "Sr": 6}, "density_g_per_cm3": 3.073, "youngs_modulus_gpa": 136.575, "mean_coordination": 4.415, "mean_bond_length_angstrom": 1.926, "formation_energy_ev_per_atom": -1.772, "bulk_modulus_gpa": 89.724, "shear_modulus_gpa": 54.792, "failures": [], "structure_from_the_learned_potential": {"cubic_cell_side_angstrom": 10.87, "positions_angstrom": {"N": [[0.696, 5.352, 2.129], [6.497, 6.926, 3.56], [6.748, 0.538, 0.575], [0.168, 7.494, 4.676], [4.532, 8.143, 7.681], [5.801, 1.772, 9.002], [2.463, 9.272, 5.779], [8.606, 6.469, 5.763], [2.757, 9.342, 9.6], [10.396, 10.535, 8.735], [8.147, 8.977, 10.832], [0.089, 10.044, 3.347], [8.405, 2.153, 7.898], [9.011, 5.645, 0.614], [2.446, 9.867, 1.351], [2.801, 2.415, 1.757], [2.399, 7.112, 0.264], [1.482, 4.579, 7.06], [9.355, 6.264, 8.622], [6.179, 9.867, 3.063], [9.113, 6.001, 3.39], [4.604, 7.839, 2.004], [10.792, 4.633, 4.849], [6.321, 1.32, 6.198], [1.783, 3.178, 4.229], [6.588, 6.362, 7.497], [2.83, 6.748, 5.811], [3.55, 5.789, 8.417], [10.82, 8.176, 10.143], [2.21, 8.325, 3.234], [9.077, 8.428, 7.63], [10.367, 10.426, 0.78], [0.144, 2.201, 6.567], [5.297, 6.465, 10.058], [1.209, 7.291, 8.219], [3.065, 4.643, 0.271]], "O": [[9.173, 0.076, 6.461], [9.759, 3.925, 9.322], [4.627, 4.458, 2.562], [10.13, 7.893, 1.88], [3.061, 2.032, 8.039], [2.365, 0.48, 3.665], [4.851, 8.454, 4.922], [7.541, 10.643, 8.618], [6.578, 1.607, 3.367], [8.663, 8.575, 3.998], [5.288, 2.968, 0.633], [5.591, 9.427, 9.881], [1.388, 0.773, 10.253], [4.298, 10.703, 7.896], [0.275, 1.638, 2.491], [6.588, 3.736, 4.729], [7.61, 2.943, 10.483], [8.669, 2.212, 5.107], [0.563, 5.346, 10.346], [8.63, 0.443, 2.592], [3.868, 0.756, 10.321], [9.873, 1.758, 10.344]], "Si": [[3.767, 5.877, 10.136], [9.752, 8.893, 0.396], [10.346, 7.643, 8.536], [9.764, 5.39, 9.998], [4.337, 9.343, 8.821], [10.195, 0.317, 2.302], [6.899, 1.337, 7.752], [2.619, 10.672, 10.743], [0.844, 3.577, 5.926], [8.845, 2.643, 9.462], [9.417, 1.727, 6.48], [1.652, 5.546, 0.667], [3.927, 3.562, 1.428], [1.783, 9.964, 2.957], [8.172, 6.824, 7.411], [4.201, 1.242, 8.766], [10.003, 6.099, 4.91], [1.836, 7.922, 4.891], [3.77, 8.238, 6.159], [7.97, 7.064, 4.238], [3.063, 8.209, 1.695], [10.214, 8.558, 3.583], [0.871, 4.391, 3.516], [10.663, 0.364, 10.186], [7.044, 10.097, 10.286], [9.89, 6.148, 1.917], [9.067, 10.094, 7.857], [1.637, 8.014, 9.759], [7.03, 2.221, 4.941], [6.995, 0.262, 2.401], [5.525, 8.333, 3.332], [1.871, 1.934, 2.987], [2.194, 6.05, 7.347], [5.212, 6.636, 8.352], [6.26, 2.003, 10.652]], "Sr": [[7.055, 4.061, 2.398], [4.644, 0.11, 4.825], [4.889, 5.324, 4.824], [1.5, 0.118, 7.228], [1.4, 3.24, 9.171], [6.741, 7.175, 0.857]]}}, "structure_relaxed_by_dft": {"cubic_cell_side_angstrom": 10.852, "positions_angstrom": {"N": [[0.722, 5.379, 2.142], [6.478, 6.876, 3.554], [6.73, 0.556, 0.557], [0.175, 7.484, 4.683], [4.529, 8.129, 7.672], [5.787, 1.794, 8.964], [2.481, 9.255, 5.749], [8.596, 6.42, 5.768], [2.753, 9.349, 9.575], [10.373, 10.514, 8.724], [8.146, 8.982, 10.806], [0.082, 10.023, 3.361], [8.393, 2.172, 7.87], [9.005, 5.619, 0.628], [2.456, 9.857, 1.34], [2.728, 2.402, 1.701], [2.411, 7.116, 0.25], [1.472, 4.576, 7.076], [9.333, 6.243, 8.628], [6.157, 9.827, 3.028], [9.111, 5.982, 3.399], [4.592, 7.781, 2.002], [10.83, 4.637, 4.848], [6.309, 1.316, 6.166], [1.828, 3.16, 4.244], [6.567, 6.352, 7.476], [2.83, 6.73, 5.807], [3.532, 5.794, 8.428], [10.804, 8.159, 10.135], [2.204, 8.305, 3.217], [9.045, 8.406, 7.624], [10.384, 10.399, 0.802], [0.153, 2.186, 6.548], [5.304, 6.448, 10.05], [1.198, 7.291, 8.199], [3.061, 4.649, 0.285]], "O": [[9.161, 0.078, 6.443], [9.802, 3.885, 9.336], [4.571, 4.404, 2.597], [10.097, 7.879, 1.889], [3.052, 2.04, 7.98], [2.359, 0.477, 3.649], [4.87, 8.432, 4.918], [7.521, 10.635, 8.584], [6.554, 1.594, 3.348], [8.627, 8.542, 4.008], [5.254, 2.966, 0.63], [5.585, 9.417, 9.86], [1.367, 0.796, 10.234], [4.306, 10.692, 7.862], [0.247, 1.644, 2.524], [6.578, 3.732, 4.691], [7.567, 2.989, 10.438], [8.659, 2.21, 5.078], [0.571, 5.356, 10.336], [8.6, 0.416, 2.587], [3.853, 0.785, 10.278], [9.765, 1.71, 10.368]], "Si": [[3.765, 5.891, 10.146], [9.746, 8.882, 0.405], [10.321, 7.632, 8.531], [9.76, 5.36, 9.993], [4.33, 9.337, 8.801], [10.167, 0.314, 2.317], [6.888, 1.357, 7.719], [2.61, 10.681, 10.719], [0.859, 3.566, 5.927], [8.819, 2.645, 9.444], [9.405, 1.732, 6.456], [1.658, 5.558, 0.677], [3.884, 3.541, 1.425], [1.77, 9.943, 2.941], [8.158, 6.796, 7.406], [4.197, 1.255, 8.718], [10.003, 6.076, 4.914], [1.842, 7.9, 4.876], [3.776, 8.215, 6.15], [7.948, 7.019, 4.246], [3.062, 8.196, 1.684], [10.182, 8.543, 3.603], [0.949, 4.406, 3.524], [10.625, 0.364, 10.181], [7.037, 10.096, 10.258], [9.886, 6.123, 1.93], [9.048, 10.073, 7.834], [1.633, 8.021, 9.734], [7.022, 2.215, 4.91], [6.967, 0.252, 2.375], [5.518, 8.292, 3.326], [1.853, 1.935, 2.985], [2.186, 6.046, 7.343], [5.2, 6.618, 8.348], [6.237, 2.021, 10.619]], "Sr": [[7.012, 4.078, 2.37], [4.638, 0.106, 4.797], [4.875, 5.289, 4.846], [1.49, 0.114, 7.2], [1.45, 3.246, 9.197], [6.753, 7.187, 0.843]]}}, "run_times": ["melt and quench on the learned potential PET-MAD-S 1.6 (with VASP's single points, to correct its pressure), 6 runs (99 to 101 atoms): 4,433 to 7,706 s each on 4 vCPUs (AMD EPYC, Intel Xeon).", "r²SCAN+rVV10 relaxation in VASP, 6 runs (99 to 101 atoms): 274 to 1,315 s each on 16 vCPUs (AMD EPYC, Intel Xeon).", "r²SCAN response to a field in VASP, 4 runs (99 atoms): 611 to 1,032 s each on 16 vCPUs (AMD EPYC, Intel Xeon).", "r²SCAN+rVV10 force constants in VASP, 4 runs (99 atoms): 481 to 668 s each on 16 vCPUs (AMD EPYC, Intel Xeon).", "r²SCAN+rVV10 elastic constants in VASP, 6 runs (99 to 101 atoms): 609 to 960 s each on 16 vCPUs (AMD EPYC, Intel Xeon).", "HSE06 levels in VASP, 4 runs (99 atoms): 109 to 138 s each on 16 vCPUs (AMD EPYC, Intel Xeon).", "r²SCAN optical spectrum in VASP, 4 runs (99 atoms): 340 to 716 s each on 16 vCPUs (AMD EPYC, Intel Xeon)."]}